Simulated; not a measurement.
{"formula": "Ca4As2S", "space_group": "I-42d", "property": "quasiparticle band gap", "method": {"name": "G₀W₀ from r²SCAN, without phonons or spin–orbit coupling, but for the values that name the coupling", "program": "dft", "known_error": "In our tests on 44 semiconductors without heavy atoms, none an oxide, G₀W₀ from r²SCAN missed the measured band gap by 0.15 eV on average, and was more often too wide."}, "notes": ["For the gap with spin–orbit coupling, each band edge is moved as the coupling moves it in r²SCAN.", "Excitons absorb light below this gap: by some tens of meV in a covalent semiconductor, by up to several tenths of an eV in an oxide, and by 1 to 4 eV where molecular ions or separate groups, such as NO₂⁻ or VO₄³⁻, hold them.", "The DFT code gives the quasiparticle levels, and our own scripts extrapolate them in plane waves and k-points and interpolate them onto a denser mesh of k-points.", "Coordinates of k are in the reciprocal axes of the conventional cell."], "caution": "Some of these results are doubtful; see the notes after them.", "values": {"band_gap_eV": 2.96, "gap_type": "direct, or nearly so", "valence_top_at": "Γ", "conduction_bottom_at": "Γ", "least_direct_gap_eV": 2.96, "numerical_error_eV": 0.06, "quasiparticle_weight_at_valence_top": 0.77, "quasiparticle_weight_at_conduction_bottom": 0.78, "gap_between_the_same_states_in_r²SCAN_eV": 2.02, "gap_between_the_same_states_with_bare_exchange_eV": 8.3, "band_gap_with_spin_orbit_eV": 2.9, "least_direct_gap_with_spin_orbit_eV": 2.9}, "structure": {"cell": {"a": 8.803, "c": 8.877}, "sites": [["Ca", "16e", 0.0694, 0.1849, 0.3102], ["As", "8d", 0.3679, 0.25, 0.125], ["S", "4a", 0, 0, 0]], "relaxed_in": "r²SCAN", "starting_structure": "a calculated one from the Alexandria database"}, "ground_state": {"method": "r²SCAN", "program": "dft", "energy_above_hull_meV_per_atom": 17, "band_gap_eV": 2.02, "magnetic_order": "none"}, "notes_on_the_results": {"notes": ["Other k-points, in another valley or along a flat band, lie so near an edge in energy that whether the gap is direct is too close to tell. Taken at face value, the conduction band is 0.04 eV higher at the zone-boundary point k = (0.5, 0.5, 0) than at Γ.", "On 16 k-points, with the screening and the empty bands cut off at 100 eV, G₀W₀'s gap is an unconverged 2.93 eV. Extrapolating the mesh, from 8 and 16 points, changes that by +0.02 eV. Extrapolating the basis, by runs with harder PAW files and cutoffs of up to 260 eV on a coarser mesh, and by a remainder that is fitted to higher cutoffs in small cells, changes it by +0.02 eV. The numerical error is about ±0.06 eV, mostly from the basis."]}, "run_times": {"this_property": ["G₀W₀@r²SCAN quasiparticle energies with their ground state, 4 runs (14 atoms): from 11 s (1 k-point, 857 bands, 100 eV screening cutoff) to 25 s (2×2×2 k-mesh, 857 bands, 100 eV screening cutoff) on 4 vCPUs (Intel Xeon), summing to 72 s.", "G₀W₀@r²SCAN quasiparticle energies with their ground state, 2 runs (14 atoms): 23 s (1 k-point, 3,351 bands, 260 eV screening cutoff) and 56 s (16 k-points, 857 bands, 100 eV screening cutoff) on 16 vCPUs (Intel Xeon).", "r²SCAN single point with band energies (14 atoms, 3×3×3 k-mesh, bands at 1 k-point): 12 s on 4 vCPUs (Intel Xeon).", "r²SCAN+SOC single point with band energies (14 atoms, 3×3×3 k-mesh, with a search for the band edges over many further k-points): 16 s on 16 vCPUs (Intel Xeon).", "Together these used 31 vCPU-minutes."]}}